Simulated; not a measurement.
{"formula": "Y2Ti2O7", "space_group": "Fd-3m", "property": "surface energy and band edges", "of": {"face": "(3 1 1)", "terminations": ["O, with half a plane of O at 0.90 Å, 2 Y (out of Y3Ti) at 1.14 Å, 2 O at 1.38 Å, O at 1.94 Å and O at 2.28 Å beneath it as cut", "2 O, with YTi (out of Y3Ti) at 1.00 Å, half a plane of O at 1.25 Å, O at 1.80 Å, 2 O at 2.01 Å and YTi3O2 at 2.52 Å beneath it as cut"]}, "method": {"name": "r²SCAN on a slab", "program": "dft"}, "notes": ["The cut isn't flat, but goes round some atoms.", "The cut breaks 16.6 Y–O (2.19 to 2.48 Å) and 8.3 Ti–O (1.96 Å) bonds per nm², for the two new faces together.", "The slab's two sides differ, so its energy and stress are their means, and any pair of numbers is in the order of the terminations.", "The slab is bare and stoichiometric. A learned potential (PET-OMat) chose its cut.", "The remaining notes are on the crystal's structure and ground state.", "A real form can lie above another if it is made at high pressure or temperature. DFT can also misrank two forms, as r²SCAN puts rutile above anatase, and hcp Co above bcc.", "In a wide-gap oxide of Ti, V, Nb, Ta, Mo or W, the gap in r²SCAN is typically 0 to 15% below the measured edge of absorption, by our tests."], "caution": "Some of these results are doubtful; see the notes after them.", "values": {"mean_surface_energy_J_per_m2": null, "ionisation_energy_eV": null, "electron_affinity_eV": null}, "structure": {"origin_choice": 2, "cell": {"a": 10.095}, "sites": [["Y", "16c", 0, 0, 0], ["Ti", "16d", 0.5, 0.5, 0.5], ["O", "8a", 0.125, 0.125, 0.125], ["O", "48f", 0.4204, 0.125, 0.125]], "relaxed_in": "r²SCAN", "starting_structure": "a measured one from the Crystallography Open Database", "slab": {"atoms": 132, "thickness_A": 18.3, "surface_cell": {"a": 7.14, "b": 12.36, "gamma": 106.8}}}, "ground_state": {"method": "r²SCAN", "program": "dft", "energy_above_hull_meV_per_atom": 9, "magnetic_order": "none"}, "notes_on_the_results": {"notes": ["As cut, the slab has an electric field inside, from a polar cut or from charge that passes between its sides, and it wasn't relaxed. Another termination of this face needn't have one. Such a field tilts a slab's levels, and makes its energy depend on its thickness. So its figures are unreliable, and none is given as a value.", "The remaining notes are on the crystal's structure and ground state.", "The crystal lies 9 meV per atom above another structure of this formula, one built by analogy with a form of Nd₂Ti₂O₇, in space group P2_1."], "on_the_method": {"known_error": "None applies, since it gives no value."}}, "run_times": {"this_property": ["The learned potential PET-OMat, first guess at the structure, which DFT may not use (22 atoms): 8 s on 4 vCPUs (Intel Xeon).", "The learned potential PET-OMat, screening and relaxations of candidate slabs, 6 runs: from 1.9 min (at most 128 atoms, 1 face) to 11 min (at most 200 atoms, 1 face) on 16 vCPUs (AMD EPYC), summing to 28 min.", "r²SCAN single point, 16 runs: from 14 s (22 atoms, 99 k-points) to 20 min (110 atoms, 48 k-points, cell with vacuum) on 16 vCPUs (AMD EPYC), summing to 71 min.", "r²SCAN single point, 6 runs: from 8 s (22 atoms, 45 k-points) to 86 s (66 atoms, 4 k-points, cell with vacuum) on 4 vCPUs (AMD EPYC), summing to 3.5 min.", "r²SCAN single point, 3 runs (cell with vacuum): from 15 min (132 atoms, 40 k-points) to 64 min (176 atoms, 32 k-points) on 32 vCPUs (AMD EPYC), summing to 2.0 h.", "r²SCAN relaxation in a fixed cell, 4 runs (cell with vacuum): from 4.1 min (66 atoms, 9 k-points, 9 steps) to 27 min (110 atoms, 6 k-points, 13 steps) on 16 vCPUs (AMD EPYC), summing to 49 min.", "r²SCAN single point with band energies, 2 runs (cell with vacuum): 4.2 min (88 atoms, 9 k-points, bands at 16 k-points) and 8.5 min (110 atoms, 6 k-points, bands at 14 k-points) on 16 vCPUs (AMD EPYC).", "r²SCAN single point with band energies (22 atoms, 3×3×3 k-mesh, bands at 1 k-point): 6 s on 4 vCPUs (AMD EPYC).", "HSE06 single point with band energies (22 atoms, 3×3×3 k-mesh, bands at 3 k-points): 31 s on 16 vCPUs (AMD EPYC).", "HSE06 single point, 2 runs (66 atoms, 4 k-points, cell with vacuum): 13 to 24 min each on 16 vCPUs (AMD EPYC).", "Together these used 117 vCPU-hours.", "These runs were for 7 cuts of its faces together."]}}